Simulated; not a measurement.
{"formula": "MoPd2Cu", "space_group": "P4/mmm", "property": "optical response and colour of a metal", "method": {"name": "r²SCAN", "program": "dft", "known_error": "In our tests on 21 metals, its reflectance near 633 nm missed the measured one by 4 percentage points in the median, but by 19 to 28 in copper, TiN and AuAl₂, and in an earlier test by 38 in VN."}, "notes": ["The spectrum is that of independent particles, without local fields or spin–orbit coupling. The free electrons' damping isn't calculated, but taken as 0.1 eV. The transitions between bands are smeared by 0.1 eV, and their lifetimes, which would smooth peaks and dips, are left out.", "A reflectance is a flat surface's at normal incidence, and the colour is that of its mirror reflection in daylight. They and ε are means over polarisations. The film is free-standing and has that mean ε, and the sunlight is AM1.5G. The sphere is far smaller than the wavelength, and a value for a range is a mean over photon energy. The dip is the lowest clear local minimum from 390 to 750 nm, and its place is only rough.", "r²SCAN puts the filled d bands of Cu too high, so any transitions from them begin too low, in a true metal by some tenths of an eV.", "The lowest plasmon is taken as the first energy at which ε₁ rises through zero with an ε₂ under 2, or under 5 if that zero is sharp. The strongest peak of energy loss can lie far higher. Over 8 eV ε₁ often grazes zero, so the plasmon can be many eV wide, and another zero could have counted. Its energy hasn't been tested against measurement."], "values": {"unscreened_plasma_energy_of_free_electrons_eV": 6.17, "least_unscreened_plasma_energy_over_polarisations_eV": 5.62, "polarisation_of_plasmon_and_onset": "across c", "lowest_plasmon_eV": 9.84, "interband_onset_eV": null, "reflectance_percent": {"450 nm": 64, "550 nm": 62, "633 nm": 60, "650 nm": 60}, "permittivity_at_633_nm": {"ε1": 0.04, "ε2": 29}, "dip_in_reflectance": {"wavelength_nm": 700, "reflectance_percent": 59}, "interband_ε2": {"0.5 eV": 66, "0.75 eV": 60, "1 eV": 44, "1.25 eV": 39, "1.5 eV": 27, "2 eV": 29, "3 eV": 20, "5 eV": 7.8}, "colour_CIELAB": {"L*": 83, "a*": 0, "b*": -2, "C*": 2}, "sunlight_absorbed_by_an_opaque_piece_percent": 33, "daylight_through_a_10_nm_film_percent": 14, "width_of_hyperbolic_range_eV": 0.0, "absorption_of_a_small_sphere_in_water_um2_per_um3": {"400 to 700 nm": 9.8, "700 to 1350 nm": 4.1}, "mean_interband_ε2_from_800_to_2500_nm": 46}, "structure": {"cell": {"a": 2.74, "c": 7.506}, "sites": [["Mo", "1a", 0, 0, 0], ["Pd", "2h", 0.5, 0.5, 0.2606], ["Cu", "1b", 0, 0, 0.5]], "relaxed_in": "r²SCAN", "starting_structure": "a calculated one from the Alexandria database"}, "ground_state": {"method": "r²SCAN", "program": "dft", "energy_above_hull_meV_per_atom": 23, "magnetic_order": "none"}, "notes_on_the_results": {"notes": ["The free electrons' plasma energy is 6.17 eV (6.4 across c and 5.6 along c). The plasmon is given for light polarised across c, where the crystal conducts best. That polarisation's ε₁ first rises through zero at 1.75 eV, but with an ε₂ of 28 that is too damped to count as a plasmon. The lowest zero that is sharp, or has little loss, is the plasmon at 9.84 eV.", "For light polarised across c, the ε₂ of the transitions between bands is already over 1 at 0.3 eV, the lowest energy that is looked at, so no onset is given. A clear window, in which it stays under 1 just above the plasmon, is looked for only where the plasmon lies under 5 eV.", "At 633 nm, by axis, ε is 1.4 + 32i across c and −2.7 + 23i along c.", "The absorption of a small sphere of it in water has no strong, clear peak between 0.5 and 5 eV, but rises to 68 μm² per μm³ by 5 eV. The sphere's plasmon needs ε₁ near −3.5 and a small ε₂.", "From 2.22 eV to 2.55 eV, ε₁ is negative for one polarisation and positive for another, and that is the widest of several such stretches. But to count as hyperbolic it has to be larger in size than ε₂ in both, and no such range is 0.05 eV wide. Within that stretch it comes nearest at 2.36 eV, where ε is −9.4 + 30i across c and 1.6 + 23i along c."]}, "run_times": {"this_property": ["r²SCAN single point with independent-particle optics (4 atoms, 968 k-points, 484-point k-mesh for the optics, 70 bands, k·p interpolation between the k-points): 34 s on 4 vCPUs (AMD EPYC)."]}}